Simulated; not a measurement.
{"material": "HfO2 with Y on 3.12% of the cation sites, Sc on 3.12% of the cation sites and compensating vacancies on 1.56% of the O sites, stress-free", "wanted": "its permittivity, stiffness and piezoelectric constants", "series": ["HfO2 with 1 X on cation sites, 1 Sc on cation sites and 1 anion vacancy, in a cell of 32 formula units, stress-free: the element X changes", "HfO2 with 1 Y on cation sites, 1 X on cation sites and 1 anion vacancy, in a cell of 32 formula units, stress-free: the element X changes", "Fluorite oxides with 1 Y on cation sites, 1 Sc on cation sites and 1 anion vacancy, in a cell of 32 formula units, stress-free: the host changes", "HfO2 with n Y on cation sites, n Sc on cation sites and n anion vacancies, in a cell of 32 formula units, stress-free: the number n changes"], "method": "Plane-wave PAW DFT in our DFT code, at 0 K, in a neutral periodic cell of 32 formula units, Hf30YScO63, with a smooth cutoff centred at 570 eV (510 in HSE06). Structures were searched with the learned potential PET-MAD, and relaxed on the forces of r²SCAN+rVV10. The cations are in one fixed quasi-random arrangement. Vacancies and guest anions are on the lowest sites that a search of each stress-free phase found. The search for the tetragonal phase leans against forms in which Hf and Zr lose their eighth bond, so such a form can lie lower. The cell's edges are relaxed and its angles held, but for the monoclinic one. Values in r²SCAN, PBEsol, LDA and HSE06 are each relaxed again in that functional, on its own lattice. Gaps are between the last filled and the first empty level on four k-points that include Γ, after a search for lower electronic states. Optical permittivities and Born charges are by perturbation theory, on k-points that our DFT code refines. The ions' harmonic response, the stiffness and the Berry phases are by finite differences on the k-point (¼, ¼, ¼), and in HSE06 on those four points.", "definitions": "Permittivities are relative and at fixed strain, stiffnesses are at fixed field, and piezoelectric constants are the proper ones. All are those of one domain, with no part from moving walls, hopping defects or a change of phase. Axes 1, 2 and 3 are x, y and z, which lie along or near each cell's a, b and c. In the polar phase a is the long axis, and c points along the polarisation as counted from the fluorite structure. The tetragonal phase has a cell like the fluorite's, and its fourfold axis is that of its largest shift, which is usually a. d33f is along c, with the plane across it clamped. A mean is a third of the trace. The effective polar frequency is that at which one vibration with all the Born charges' strength would give the ions' part of the permittivity. The shifts are means along axis 3, for a field or a strain along it, and linearity is tested only there. Coordinations are Hoppe's effective ones.", "known_errors": ["Mean errors of r²SCAN+rVV10 against measurements at room temperature, with marks that were set beforehand: monoclinic and polar fluorites' static permittivity, 17% on 4 values (mark 25%); bulk yttria-stabilised zirconia's static permittivity, 21% on 4 values (mark 20%) and 44% on 1 change with doping, which misses; doped tetragonal and cubic films' static permittivity, 41% on 6 values (mark 25%), which misses; yttria-stabilised zirconia's optical permittivity, 9% on 1 value (mark 10%).", "For HfO2 and its alloys alone, the sizes were off by these amounts: static permittivity −31 to +145% (8 values).", "For ZrO2 and its alloys alone, the sizes were off by these amounts: static permittivity −11 to +27% (6 values); optical permittivity +9% (1 value).", "Laboratories differ by up to about half on these permittivities. Stiffnesses, piezoelectric constants, strained films and uncompensated vacancies weren't checked against measurements.", "Against denser k-meshes, in one or two doped cells, the semilocal permittivities, stiffnesses and e33 moved by 0.2% at most, and the shears' e by under 2%, but the one k-point splits tetragonal HfO2's two equal principal values by up to 6%.", "In 16 polar cells VASP, along our DFT code's patterns of shifts, differed on average by 2.9% in the ions' part of ε33, 3.7% in e33 and 0.6% in C33.", "In 3 doped hafnias, the standard deviation between two or three quasi-random arrangements was 0 to 2% in the monoclinic phase's mean static permittivity, 1 to 5% in the polar one's, 18 to 39% in the tetragonal one's and 7 to 43% in e33.", "In 5 doped zirconias, the standard deviation between two or three quasi-random arrangements was 0 to 1% in the monoclinic phase's mean static permittivity, 1 to 10% in the polar one's, 2 to 7% in the tetragonal one's and 3 to 32% in e33."], "doubts": ["Some of these results are doubtful; see the notes after them."], "phases": {"polar orthorhombic (Pca2₁)": {"mean_static_permittivity": {"r²SCAN+rVV10": 20.8, "r²SCAN": 21.4, "PBEsol": 22.1, "LDA": 20.9, "HSE06": 20.6}, "static_permittivity_11_22_33": {"r²SCAN+rVV10": [18.5, 22.2, 21.6], "r²SCAN": [19.0, 23.0, 22.3], "PBEsol": [19.7, 23.9, 22.6], "LDA": [18.8, 22.7, 21.3], "HSE06": [18.2, 21.9, 21.7]}, "mean_optical_permittivity": {"r²SCAN+rVV10": 4.68, "r²SCAN": 4.65, "PBEsol": 5.07, "LDA": 5.1, "HSE06": 4.36}, "e33_C_per_m2": {"r²SCAN+rVV10": -1.27, "r²SCAN": -1.15, "PBEsol": -1.21, "LDA": -1.35, "HSE06": -1.16}, "e31_C_per_m2": {"r²SCAN+rVV10": -1.36, "r²SCAN": -1.6, "PBEsol": -1.34, "LDA": -1.07, "HSE06": -1.63}, "e32_C_per_m2": {"r²SCAN+rVV10": -1.3, "r²SCAN": -1.3, "PBEsol": -1.26, "LDA": -1.23, "HSE06": -1.26}, "e15_C_per_m2": {"r²SCAN+rVV10": -0.19, "r²SCAN": -0.25, "PBEsol": -0.19, "LDA": -0.12, "HSE06": -0.26}, "e24_C_per_m2": {"r²SCAN+rVV10": 0.62, "r²SCAN": 0.61, "PBEsol": 0.66, "LDA": 0.7, "HSE06": 0.53}, "d33_pm_per_V": {"r²SCAN+rVV10": -2.0, "r²SCAN": -1.4, "PBEsol": -1.9, "LDA": -2.4, "HSE06": -1.5}, "d31_pm_per_V": {"r²SCAN+rVV10": -2.2, "r²SCAN": -3.3, "PBEsol": -2.3, "LDA": -1.1, "HSE06": -3.5}, "d32_pm_per_V": {"r²SCAN+rVV10": -1.7, "r²SCAN": -1.6, "PBEsol": -1.8, "LDA": -1.8, "HSE06": -1.4}, "d15_pm_per_V": {"r²SCAN+rVV10": -2.1, "r²SCAN": -3.0, "PBEsol": -2.3, "LDA": -1.3, "HSE06": -3.2}, "d24_pm_per_V": {"r²SCAN+rVV10": 6.8, "r²SCAN": 6.8, "PBEsol": 7.8, "LDA": 7.8, "HSE06": 5.8}, "d33f_pm_per_V": {"r²SCAN+rVV10": -3.19, "r²SCAN": -2.87, "PBEsol": -3.18, "LDA": -3.4, "HSE06": -2.85}, "C11_C22_C33_GPa": {"r²SCAN+rVV10": [393, 402, 400], "r²SCAN": [371, 400, 401], "PBEsol": [375, 384, 382], "LDA": [411, 403, 397], "HSE06": [365, 406, 407]}, "C23_C13_C12_GPa": {"r²SCAN+rVV10": [133, 120, 155], "r²SCAN": [132, 111, 144], "PBEsol": [130, 118, 150], "LDA": [139, 135, 168], "HSE06": [132, 107, 141]}, "C44_C55_C66_GPa": {"r²SCAN+rVV10": [92, 90, 128], "r²SCAN": [90, 84, 123], "PBEsol": [85, 84, 120], "LDA": [89, 92, 130], "HSE06": [92, 83, 123]}, "Hill_bulk_and_shear_moduli_GPa": {"r²SCAN+rVV10": [223, 112], "r²SCAN": [216, 110], "PBEsol": [215, 105], "LDA": [233, 112], "HSE06": [215, 110]}, "gap_eV": {"r²SCAN+rVV10": 3.9, "r²SCAN": 4.0, "PBEsol": 3.53, "LDA": 3.48, "HSE06": 5.16}, "lattice_constants_A": {"r²SCAN+rVV10": [5.234, 5.029, 5.066], "r²SCAN": [5.25, 5.04, 5.081], "PBEsol": [5.231, 5.028, 5.063], "LDA": [5.184, 4.987, 5.019], "HSE06": [5.247, 5.044, 5.082]}, "what_explains_them_in_r²SCAN+rVV10": {"volume_per_cation_site_A3": 33.34, "density_g_per_cm3": 10.113, "by_element": {"Y": {"coordination": 6.7, "bond_A": 2.259, "bader_charge_e": 2.25, "mean_born_charge_e": 3.98, "shift_against_O_pm_per_MV_per_cm": 0.81, "shift_against_O_pm_per_percent_of_strain": -1.44}, "Hf": {"coordination": 6.7, "bond_A": 2.129, "bader_charge_e": 2.73, "mean_born_charge_e": 5.17, "shift_against_O_pm_per_MV_per_cm": 0.69, "shift_against_O_pm_per_percent_of_strain": -0.94}, "Sc": {"coordination": 5.8, "bond_A": 2.115, "bader_charge_e": 2.1, "mean_born_charge_e": 3.8, "shift_against_O_pm_per_MV_per_cm": 0.89, "shift_against_O_pm_per_percent_of_strain": -1.43}, "O": {"coordination": 3.4, "bond_A": 2.13, "bader_charge_e": -1.37, "mean_born_charge_e": -2.59}}, "largest_shear_stress_that_the_held_shape_leaves_GPa": 0.8, "anions'_mean_polar_shift_A": 0.273, "vacancies'_and_guest_anions'_sites": [{"what": "anion vacancy", "bonded_sites": ["Hf", "Hf", "Sc"], "nearest_dopant_A": 2.0}], "effective_polar_frequency_per_cm": 309, "ions'_part_of_the_permittivity_33": {"linear": 17.0, "between fields of ±1 MV/cm": 17.0}, "with_the_ions_clamped": {"e33_C_per_m2": 0.58, "C33_GPa": 446}, "ions'_part_of_e33_C_per_m2": {"linear": -1.86, "between strains of ±0.5%": -1.86}}}, "tetragonal (P4₂/nmc)": {"mean_static_permittivity": {"r²SCAN+rVV10": 36.4, "r²SCAN": 37.1, "PBEsol": 36.2, "LDA": 35.0, "HSE06": 33.4}, "static_permittivity's_principal_values": {"r²SCAN+rVV10": [19.3, 40.8, 49.3], "r²SCAN": [19.3, 36.9, 55.2], "PBEsol": [20.7, 39.3, 48.7], "LDA": [20.6, 36.6, 47.7], "HSE06": [19.1, 33.6, 47.7]}, "mean_optical_permittivity": {"r²SCAN+rVV10": 4.69, "r²SCAN": 4.65, "PBEsol": 5.08, "LDA": 5.12, "HSE06": 4.36}, "Hill_bulk_and_shear_moduli_GPa": {"r²SCAN+rVV10": [178, 64]}, "gap_eV": {"r²SCAN+rVV10": 4.71, "r²SCAN": 4.72, "PBEsol": 4.21, "LDA": 4.24, "HSE06": 5.93}, "lattice_constants_A": {"r²SCAN+rVV10": [5.166, 5.083, 5.057], "r²SCAN": [5.194, 5.1, 5.071], "PBEsol": [5.161, 5.085, 5.056], "LDA": [5.099, 5.04, 5.013], "HSE06": [5.201, 5.102, 5.075]}, "share_of_Hf_and_Zr_with_eight_bonds_of_those_that_vacancies_allow": {"r²SCAN+rVV10": 0.61, "r²SCAN": 0.5, "PBEsol": 0.57, "LDA": 0.61, "HSE06": 0.42}, "what_explains_them_in_r²SCAN+rVV10": {"volume_per_cation_site_A3": 33.2, "density_g_per_cm3": 10.154, "by_element": {"Y": {"coordination": 7.6, "bond_A": 2.318, "bader_charge_e": 2.26, "mean_born_charge_e": 3.95, "shift_against_O_pm_per_MV_per_cm": 0.84}, "Hf": {"coordination": 6.6, "bond_A": 2.134, "bader_charge_e": 2.73, "mean_born_charge_e": 5.21, "shift_against_O_pm_per_MV_per_cm": 1.81}, "Sc": {"coordination": 5.6, "bond_A": 2.116, "bader_charge_e": 2.11, "mean_born_charge_e": 3.83, "shift_against_O_pm_per_MV_per_cm": 2.61}, "O": {"coordination": 3.4, "bond_A": 2.138, "bader_charge_e": -1.37, "mean_born_charge_e": -2.6}}, "largest_shear_stress_that_the_held_shape_leaves_GPa": 0.5, "anions'_mean_tetragonal_shift_along_a_b_c_A": [0.26, 0.0, 0.02], "vacancies'_and_guest_anions'_sites": [{"what": "anion vacancy", "bonded_sites": ["Hf", "Hf", "Hf", "Sc"], "nearest_dopant_A": 2.1}], "effective_polar_frequency_per_cm": 220, "ions'_part_of_the_permittivity_33": {"linear": 44.0, "between fields of ±1 MV/cm": 44.4}}}, "monoclinic (P2₁/c)": {"mean_static_permittivity": {"r²SCAN+rVV10": 17.1, "r²SCAN": 17.4, "PBEsol": 18.0, "LDA": 17.2, "HSE06": 16.8}, "static_permittivity's_principal_values": {"r²SCAN+rVV10": [14.3, 17.8, 19.1], "r²SCAN": [14.7, 18.1, 19.5], "PBEsol": [15.1, 18.7, 20.3], "LDA": [14.3, 17.9, 19.4], "HSE06": [14.4, 17.3, 18.6]}, "mean_optical_permittivity": {"r²SCAN+rVV10": 4.53, "r²SCAN": 4.5, "PBEsol": 4.89, "LDA": 4.93, "HSE06": 4.21}, "Hill_bulk_and_shear_moduli_GPa": {"r²SCAN+rVV10": [189, 101]}, "gap_eV": {"r²SCAN+rVV10": 4.06, "r²SCAN": 4.12, "PBEsol": 3.66, "LDA": 3.6, "HSE06": 5.28}, "lattice_constants_A": {"r²SCAN+rVV10": [5.264, 5.107, 5.189], "r²SCAN": [5.297, 5.13, 5.188], "PBEsol": [5.275, 5.113, 5.181], "LDA": [5.218, 5.064, 5.146], "HSE06": [5.303, 5.142, 5.183]}, "what_explains_them_in_r²SCAN+rVV10": {"angles_deg": [90.0, 90.0, 99.2], "volume_per_cation_site_A3": 34.42, "density_g_per_cm3": 9.794, "by_element": {"Y": {"coordination": 6.7, "bond_A": 2.246, "bader_charge_e": 2.24, "mean_born_charge_e": 3.94, "shift_against_O_pm_per_MV_per_cm": 0.46}, "Hf": {"coordination": 6.7, "bond_A": 2.124, "bader_charge_e": 2.72, "mean_born_charge_e": 5.11, "shift_against_O_pm_per_MV_per_cm": 0.5}, "Sc": {"coordination": 5.9, "bond_A": 2.109, "bader_charge_e": 2.09, "mean_born_charge_e": 3.76, "shift_against_O_pm_per_MV_per_cm": 0.45}, "O": {"coordination": 3.4, "bond_A": 2.127, "bader_charge_e": -1.36, "mean_born_charge_e": -2.55}}, "largest_shear_stress_that_the_held_shape_leaves_GPa": 0.8, "vacancies'_and_guest_anions'_sites": [{"what": "anion vacancy", "bonded_sites": ["Hf", "Hf", "Sc"], "nearest_dopant_A": 2.1}], "effective_polar_frequency_per_cm": 345, "ions'_part_of_the_permittivity_33": {"linear": 13.1, "between fields of ±1 MV/cm": 13.1}}}}, "changes": {"from": "HfO2, stress-free", "the polar phase's mean static permittivity": {"r²SCAN+rVV10": -0.1, "r²SCAN": -0.2, "PBEsol": -0.2, "LDA": -0.2, "HSE06": -0.2, "methods_agree_on_the_sign": "too close to tell"}, "the polar phase's e33, in C/m²": {"r²SCAN+rVV10": 0.13, "r²SCAN": 0.12, "PBEsol": 0.13, "LDA": 0.12, "HSE06": 0.14, "methods_agree_on_the_sign": "yes"}, "the polar phase's d33 with its plane clamped, in pm/V": {"r²SCAN+rVV10": 0.23, "r²SCAN": 0.23, "PBEsol": 0.24, "LDA": 0.24, "HSE06": 0.26, "methods_agree_on_the_sign": "yes"}, "the tetragonal phase's mean static permittivity": {"r²SCAN+rVV10": -43.2, "r²SCAN": -85.0, "PBEsol": -49.2, "LDA": -21.2, "HSE06": -47.9, "methods_agree_on_the_sign": "yes"}, "the monoclinic phase's mean static permittivity": {"r²SCAN+rVV10": -0.2, "r²SCAN": -0.2, "PBEsol": -0.2, "LDA": -0.3, "HSE06": -0.2, "methods_agree_on_the_sign": "too close to tell"}}, "r²SCAN+rVV10_structure_of_the_polar_phase": {"cell_A": [[10.468, 0.0, 0.0], [0.0, 10.058, 0.0], [0.0, 0.0, 10.131]], "fractional_positions": {"Y": "0.9878 0.9959 0.9976", "Hf": "0.9831 0.9909 0.5022; 0.0141 0.7539 0.7507; 0.0172 0.7590 0.2504; 0.9816 0.4913 0.9983; 0.9827 0.4913 0.4991; 0.0181 0.2568 0.7504; 0.0174 0.2613 0.2508; 0.7655 0.9876 0.7471; 0.7677 0.9951 0.2548; 0.7401 0.7680 0.0177; 0.7350 0.7570 0.4997; 0.7662 0.4920 0.2507; 0.7340 0.2593 0.0016; 0.7331 0.2566 0.4981; 0.4832 0.9926 0.9967; 0.4827 0.9949 0.4972; 0.4986 0.7648 0.7405; 0.5146 0.7600 0.2494; 0.4871 0.4912 0.0020; 0.4864 0.4894 0.5031; 0.5185 0.2589 0.7518; 0.5154 0.2597 0.2496; 0.2604 0.9925 0.7495; 0.2661 0.9921 0.2484; 0.2330 0.7570 0.9994; 0.2308 0.7584 0.4981; 0.2683 0.4886 0.7508; 0.2677 0.4925 0.2518; 0.2333 0.2631 0.0045; 0.2337 0.2588 0.4994", "Sc": "0.7764 0.4699 0.7401", "O": "0.8579 0.8467 0.8731; 0.8813 0.8509 0.6256; 0.8681 0.8557 0.3783; 0.8776 0.8523 0.1338; 0.9199 0.5906 0.8213; 0.8177 0.5878 0.5663; 0.9343 0.5896 0.3187; 0.8139 0.5901 0.0682; 0.8734 0.3439 0.8758; 0.8850 0.3490 0.6224; 0.8655 0.3562 0.3749; 0.8830 0.3596 0.1262; 0.9311 0.0852 0.7991; 0.8108 0.0835 0.5632; 0.9346 0.0918 0.3217; 0.8106 0.0955 0.0786; 0.6155 0.8627 0.8738; 0.6280 0.8931 0.6249; 0.6154 0.8936 0.3758; 0.6318 0.9020 0.1266; 0.5743 0.6538 0.5846; 0.6839 0.6623 0.3193; 0.5719 0.6600 0.0694; 0.6213 0.3979 0.8746; 0.6333 0.3881 0.6236; 0.6168 0.3963 0.3748; 0.6328 0.3946 0.1264; 0.6797 0.1515 0.8257; 0.5653 0.1590 0.5708; 0.6803 0.1615 0.3207; 0.5615 0.1633 0.0674; 0.3618 0.8565 0.8716; 0.3774 0.8584 0.6199; 0.3652 0.8555 0.3724; 0.3866 0.8561 0.1212; 0.4443 0.5921 0.8228; 0.3219 0.5945 0.5752; 0.4351 0.5925 0.3248; 0.3204 0.5916 0.0721; 0.3703 0.3555 0.8756; 0.3847 0.3551 0.6259; 0.3682 0.3567 0.3766; 0.3823 0.3565 0.1267; 0.4345 0.0853 0.8152; 0.3147 0.0906 0.5691; 0.4338 0.0905 0.3191; 0.3171 0.0888 0.0671; 0.1195 0.8853 0.8684; 0.1306 0.8938 0.6228; 0.1159 0.8959 0.3750; 0.1397 0.8878 0.1286; 0.1825 0.6530 0.8202; 0.0674 0.6581 0.5704; 0.1831 0.6595 0.3213; 0.0636 0.6618 0.0670; 0.1195 0.3954 0.8762; 0.1351 0.3949 0.6267; 0.1179 0.3957 0.3764; 0.1338 0.4042 0.1270; 0.1811 0.1576 0.8263; 0.0673 0.1608 0.5681; 0.1857 0.1617 0.3195; 0.0714 0.1735 0.0766"}}, "notes_on_the_results": {"doubts": ["In every method the tetragonal cell has distorted with the cell's own period, and only 42 to 61% of the Hf and Zr that could have eight bonds keep them. That can halve its permittivity."]}, "run_times": ["one phase's search with PET-MAD, and its r²SCAN+rVV10 relaxations in our DFT code, 6 runs (95 atoms): 746 to 3,590 s each on 4 vCPUs (AMD EPYC).", "r²SCAN+rVV10 relaxations and responses to fields and strains, for 3 phases, in our DFT code (95 atoms): 3,682 s on 16 vCPUs (AMD EPYC).", "the phases relaxed again in r²SCAN, in our DFT code, with steps from PET-MAD (95 atoms): 139 s on 8 vCPUs (AMD EPYC).", "r²SCAN relaxations and responses to fields and strains, for 3 phases, in our DFT code (95 atoms): 1,756 s on 16 vCPUs (AMD EPYC).", "the phases relaxed again in PBEsol, in our DFT code, with steps from PET-MAD (95 atoms): 109 s on 8 vCPUs (AMD EPYC).", "PBEsol relaxations and responses to fields and strains, for 3 phases, in our DFT code (95 atoms): 1,178 s on 16 vCPUs (AMD EPYC).", "the phases relaxed again in LDA, in our DFT code, with steps from PET-MAD (95 atoms): 98 s on 8 vCPUs (AMD EPYC).", "LDA relaxations and responses to fields and strains, for 3 phases, in our DFT code (95 atoms): 1,399 s on 16 vCPUs (AMD EPYC).", "HSE06 relaxations and responses to fields and strains, for 3 phases, in our DFT code (95 atoms): 473 s on one H200."]}